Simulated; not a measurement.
{"formula": "Al", "space_group": "Fm-3m", "property": "relaxed structure and ground state", "method": {"name": "B3LYP", "program": "dft", "in_general": "The crystal is relaxed with density functional theory in a plane-wave PAW code, using B3LYP, a hybrid functional that was fitted to molecules, with a fifth of exact exchange, with spin. DFT starts from a learned potential's guess (PET-MAD or PET-OMat) where that lies near the starting structure, and from the starting structure too where the guess goes far. A few collinear magnetic orders are tried wherever a moment survives, and the relaxation keeps the starting symmetry unless such an order lowers it. All this is at 0 K, for perfectly ordered crystals, without zero-point energy, spin–orbit coupling, a Hubbard U or long-range dispersion forces. Here r²SCAN relaxes each crystal first and searches its magnetic orders. B3LYP then relaxes it again on a coarser k-mesh, and its energy is corrected to the usual mesh by the change that r²SCAN shows between the two. In HSE06, where we tested it, that leaves an error of about 2 meV per atom in an insulator, and up to 20 in a metal. Where both functionals give a crystal no moments and a gap of over 0.15 eV, and r²SCAN shows that the coarser mesh displaces its structure, that is corrected in the same way."}, "notes": ["B3LYP began from r²SCAN's result, and ran on a coarser k-mesh. Its energy is corrected to the usual mesh by the change that r²SCAN shows between the two, which in a metal leaves it uncertain by 5 to 20 meV per atom."], "values": {"volume_Å3_per_atom": 16.75, "density_g_per_cm3": 2.68, "formation_energy_eV_per_atom": 0.0, "band_gap_eV": 0.0, "magnetic_order": "none"}, "structure": {"cell": {"a": 4.061}, "sites": [["Al", "4a", 0, 0, 0]], "relaxed_in": "B3LYP", "starting_structure": "a measured one from the Crystallography Open Database", "before_relaxation": {"space_group": "Fm-3m", "cell": {"a": 4.05}, "sites": [["Al", "4a", 0, 0, 0]]}}, "measured": ["Measured at 298 K: a = 4.050 Å (Straumanis, Journal of Applied Physics, 1949; COD 9012002). The relaxed volume is 0.8% larger."], "notes_on_the_results": {"notes": ["Relaxed Al: space group Fm-3m, 1 atom in the primitive cell, 16.75 Å³ per atom, 2.68 g/cm³", "Neighbours: Al has 12 Al at 2.87 Å [cuboctahedron].", "Formation energy: 0.000 eV per atom, from fcc Al (space group Fm-3m).", "Magnetism: no moments.", "r²SCAN had relaxed the crystal to 15.91 Å³ per atom.", "Band gap (B3LYP): none, so it is a metal."]}, "run_times": {"this_calculation": ["r²SCAN single point, 3 runs (1 atom): from 1 s (8×8×8 k-mesh, spin-polarised) to 1 s (14×14×14 k-mesh) on 4 vCPUs, summing to 3 s.", "r²SCAN relaxation, 2 runs (1 atom): 3 s (18×18×18 k-mesh, 3 steps) and 4 s (23×23×23 k-mesh, 4 steps) on 4 vCPUs (Intel Xeon).", "B3LYP relaxation (1 atom, 14×14×14 k-mesh, 4 steps): 26 s on 16 vCPUs (AMD EPYC).", "Together these used 7.6 vCPU-minutes."]}}